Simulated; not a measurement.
{"formula": "Sr2MgMoN4", "space_group": "Pmmn", "property": "effective masses", "method": {"name": "r²SCAN without spin–orbit coupling or phonons, as the bare bands' conductivity masses, averaged over each edge's carriers at 300 K", "program": "The DFT code and BoltzTraP2 26.3.1", "known_error": "In our tests against HSE06 with spin–orbit coupling, r²SCAN's mean masses were 8% off for the electrons of 12 semiconductors and 13% off for the holes of nine, which were mostly too light."}, "notes": ["A carrier's mass is the harmonic mean over directions.", "The distance to the next band is the least at one k-point, among the states within 0.1 eV of the edge.", "Coordinates of k are in the reciprocal axes of the conventional cell.", "The remaining notes are on the crystal's structure and ground state.", "The gap in r²SCAN is typically 20 to 30% too narrow, by our tests."], "structure": {"origin_choice": 2, "cell": {"a": 5.918, "b": 7.101, "c": 6.148}, "sites": [["Sr", "4e", 0.25, 0.0017, 0.2366], ["Mg", "2a", 0.25, 0.25, 0.7862], ["Mo", "2b", 0.25, 0.75, 0.798], ["N", "4e", 0.25, 0.5228, 0.6441], ["N", "4f", 0.5048, 0.25, 0.0144]], "relaxed_in": "r²SCAN", "starting_structure": "a calculated one from the Alexandria database"}, "values": {"electron_mass_mₑ": 0.91, "electron_masses_by_direction_mₑ": {"along a": 0.67, "along b": 0.87, "along c": 1.5}, "electron_density_of_states_mass_mₑ": 1.4, "effective_density_of_conduction_states_at_300_K_per_cm3": 4.4e+19, "conduction_bottom_at": "near k = (0, 0, 0.27)", "distance_to_the_next_conduction_band_eV": 0.51, "hole_mass_mₑ": 2.2, "hole_masses_by_direction_mₑ": {"along a": 1.4, "along b": 2.8, "along c": 3.8}, "hole_density_of_states_mass_mₑ": 4.3, "effective_density_of_valence_states_at_300_K_per_cm3": 2.3e+20, "valence_top_at": "Γ", "distance_to_the_next_valence_band_eV": 0.0}, "ground_state": {"method": "r²SCAN", "program": "dft", "energy_above_hull_meV_per_atom": 40, "magnetic_order": "none"}, "notes_on_the_results": {"notes": ["The remaining notes are on the crystal's structure and ground state.", "The crystal's relaxation began in space group Pmn2_1 with 16 atoms in the primitive cell, and ended within 0.03 Å of the higher symmetry of space group Pmmn."]}, "run_times": {"this_property": ["r²SCAN single point with band energies (16 atoms, 36 k-points, bands at 45 k-points): 21 s on 4 vCPUs (AMD EPYC).", "r²SCAN single point with band energies, 5 runs (16 atoms, 36 k-points): from 10 s (bands at 51 k-points) to 19 s (bands at 320 k-points) on 16 vCPUs (AMD EPYC), summing to 71 s.", "BoltzTraP2, band interpolation and Boltzmann transport (16 atoms, 6 bands, 576 irreducible k-points): 21 s on 4 vCPUs (AMD EPYC).", "Together these used 22 vCPU-minutes."]}}